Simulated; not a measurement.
{"formula": "RbAlSiO4", "space_group": "Pna2_1", "property": "point defect", "of": {"defect": "Tm on Rb's site"}, "method": {"name": "r²SCAN supercell at one k-point, searched from several starting structures in PBEsol, corrected for its size, and set against HSE06's band edges, with the 4f electrons of Tm held in the core, as many as Tm³⁺ has", "program": "VASP 6.6.1, with our DFT code for the band edges and the permittivity, and pydefect 0.10.1 for the correction", "known_error": "This sort of defect wasn't checked systematically, but donors' levels deeper than 0.1 eV were 0.4 eV from measured ones on average, and anion vacancies' 0.6 eV; any level at which the 4f shell of Tm gains or loses an electron is missing, and so is any charge that needs one; formation energies were 0.5 eV off for Schottky and Frenkel pairs, nearly all in halides, and a like calculation of neutral oxygen vacancies was 0.8 eV off."}, "notes": ["Charges from +2 to −2 were calculated, in a supercell of 56 atoms whose images lie 10.2 Å apart. There, at one mean-value k-point, away from Γ, VASP relaxed 20 defect structures with PBEsol, and then, with r²SCAN, the best at each charge that the defect held. A relaxation stops, often at its first step in the second functional, once it is predicted to gain under 4 meV more in the first or 8 meV in the second, and that gain is counted. One that runs out of steps may have up to 50 meV left. The size correction (after Kumagai and Oba) uses a static permittivity of 6.5 to 7.7 by axis.", "Only the nearest neighbours are listed, so longer bonds may be left out.", "The remaining notes are on the crystal's structure and ground state.", "The gap in r²SCAN is typically 20 to 30% too narrow, by our tests."], "caution": "Some of these results are doubtful; see the notes after them.", "structure": {"cell": {"a": 8.756, "b": 9.209, "c": 5.324}, "sites": [["Rb", "4a", 0.0011, 0.2065, 0], ["Al", "4a", 0.1875, 0.5832, 0.0196], ["Si", "4a", 0.1934, 0.416, 0.52], ["O", "4a", 0.0097, 0.415, 0.5184], ["O", "4a", 0.2423, 0.9595, 0.743], ["O", "4a", 0.2429, 0.0337, 0.2237], ["O", "4a", 0.2476, 0.7564, 0.1024]], "relaxed_in": "r²SCAN", "starting_structure": "a calculated one from the Materials Project"}, "values": {"stable_charges": null, "transition_levels": null, "formation_energy_with_fermi_level_at_valence_band_top_eV": null, "formation_energy_with_fermi_level_in_mid_gap_eV": null}, "ground_state": {"method": "r²SCAN", "program": "our DFT code", "energy_above_hull_meV_per_atom": 0, "magnetic_order": "none"}, "notes_on_the_results": {"notes": ["The band edges are HSE06's, by our DFT code, 6.3 eV apart. Aligned by the mean electrostatic potential, HSE06's valence-band top lies 0.83 eV below r²SCAN's, and its conduction-band bottom 0.22 eV above r²SCAN's, whose gap is 5.20 eV with the supercell's settings. Unless it is said below, a deep level stays put while those edges move, so its depth changes by that edge's shift.", "The defect's levels aren't settled, since at a charge of +2 the whole cell rearranged. Started from the same rearrangement, the perfect supercell gains nothing that matters in PBEsol, so the rearrangement is the defect's own, and reaches too far for this cell.", "The study goes on without counting those runs of the defect, so none of the numbers below is settled. As the Fermi level rises through the gap, the defect's charge goes from +2 to +1, then 0, then −1. (+2/+1) lies 3.30 eV above the valence-band top and 2.95 eV below the conduction-band bottom. (+1/0) lies 5.51 eV above the valence-band top and 0.74 eV below the conduction-band bottom. (0/−1) lies 6.06 eV above the valence-band top and 0.19 eV below the conduction-band bottom.", "At a charge of +2, it has 5 O at 2.28 to 2.51 Å, where Rb had 11 O at 2.90 to 3.50 Å (of which 6 O are now 3.27 to 4.65 Å away), and lies 1.3 Å off the site. At a charge of +1, with one unpaired electron and 86% of the atoms' spin on one Tm, it has 5 O at 2.31 to 2.57 Å, where Rb had 11 O at 2.90 to 3.50 Å (of which 6 O are now 3.50 to 4.85 Å away), and lies 1.4 Å off the site. At a charge of 0, it has 4 O at 2.20 to 3.16 Å, where Rb had 11 O at 2.90 to 3.50 Å (of which 7 O are now 3.54 to 4.62 Å away), and lies 1.1 Å off the site. At a charge of −1, with one unpaired electron and 76% of the atoms' spin on one Tm, it has 4 O at 2.23 to 3.49 Å, where Rb had 11 O at 2.90 to 3.50 Å (of which 7 O are now 3.75 to 4.53 Å away), and lies 1.1 Å off the site.", "Formation energy, not settled: 2.76 eV with the Fermi level in mid-gap (−3.49 eV at the valence-band top and 5.12 eV at the conduction-band bottom), under the conditions of growth that favour the defect most, with chemical potentials, counted from the elements at 0 K, of −3.40 eV for Tm and −1.30 eV for Rb, in equilibrium with elemental Si, solid Tm₃Al₅O₁₂ from the Materials Project, solid Tm₂Si₂O₇ from the Materials Project and solid RbAlSi₂O₆ (structure by analogy). Where the energy is below zero, the defect would form until it had moved the Fermi level.", "At a charge of +1 the defect can capture a hole from the valence-band top, which frees 3.30 eV. Its luminescence isn't settled, since its levels aren't, so these numbers are only for information. The atoms then move, by 3.3 amu^½ Å in mass-weighted distance, and give 0.89 eV to phonons, so the emission peaks at 2.41 eV. Of that relaxation, 0.47 eV is the correction for the cell's size, mostly for the ions' polarisation beyond it. The motion and its forces are only those within the cell. By the forces that set off that motion, the phonons' mean energy is 68 meV, and so the Huang–Rhys factor is 13. That makes the band 0.58 eV wide at half its height in the cold, and 0.62 eV at 300 K. The two states' parabolas cross 1.6 eV up, which is the classical barrier to capture without light. Any error in HSE06's gap passes into these energies.", "At a charge of +2, +1, 0 and −2 at least one starting structure didn't settle, or rearranged the whole cell, and is left out. The 4f electrons of Tm are held in the core, so any band edge, level or trapping that they would bring is left out.", "These further numbers aren't settled. Another state at a charge of +2 isn't counted, since the whole cell rearranged. If it is counted, then by r²SCAN's own states, at +2, +1, 0, −1 and −2, (+2/+1) lies 2.70 eV below the conduction-band bottom. The formation energy in mid-gap is then 2.50 eV, under the conditions of growth that favour the defect most."]}, "run_times": {"this_property": ["Our DFT code, r²SCAN single point (28 atoms, 24 k-points): 16 s on 4 vCPUs (AMD EPYC).", "Our DFT code, HSE06 single point with band energies (28 atoms, 18 k-points, bands at 1 k-point): 2.0 min on 16 vCPUs (AMD EPYC).", "Our DFT code, r²SCAN single point with band energies (28 atoms, 54 k-points, bands at 4 k-points): 26 s on 4 vCPUs (AMD EPYC).", "Our DFT code, r²SCAN DFPT Γ-point phonons, permittivity and Born charges with their ground state (28 atoms, 24 k-points, further k-points of its own for the field's response): 70 s on 16 vCPUs (AMD EPYC).", "pydefect, finite-size charge corrections, 23 runs: 2 s each on 4 vCPUs (Intel Xeon), summing to 46 s.", "Its runs, timed or not, include those on the perfect crystal, and any on an element, but not those behind its hull of competing phases."]}}